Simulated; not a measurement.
{"formula": "CrRh2O6", "space_group": "P-31m", "property": "Bader charges", "method": {"name": "r²SCAN, with Bader's analysis of the density", "program": "our DFT code", "known_error": "In our tests on over 100 crystals, our DFT code's and VASP's mean charges of an element differed by 0.01 e in the median, and by about 0.3 e at most, in perchlorates, where our DFT code's match a calculation with all the electrons."}, "notes": ["A Bader charge is not an oxidation state: in a salt it's usually smaller, and in an alloy it also counts how the atoms share the space.", "Our own script averages the atoms' charges, and gives any maximum of the density on a bond between two like atoms of a non-metal or metalloid to those atoms.", "Electrons between the atoms, as in an electride, count as an atom's unless the density has a maximum there.", "The remaining notes are on the crystal's structure and ground state.", "Without a U, r²SCAN can turn an insulating oxide or halide with moments into a metal.", "r²SCAN can give a metal moments that are too large, or that the real one lacks, and can choose the wrong order."], "caution": "The crystal's structure or ground state is in some doubt; see the notes after the results.", "structure": {"cell": {"a": 4.951, "c": 4.192}, "sites": [["Cr", "1a", 0, 0, 0], ["Rh", "2d", "1/3", "2/3", 0.5], ["O", "6k", 0.3314, 0, 0.2442]], "relaxed_in": "r²SCAN", "starting_structure": "a calculated one from the Alexandria database"}, "values": {"mean_charges_e": {"Cr": 2.04, "Rh": 1.66, "O": -0.89}, "mean_basin_volumes_Å3": {"Cr": 7.2, "Rh": 10.3, "O": 10.2}}, "ground_state": {"method": "r²SCAN", "program": "our DFT code", "energy_above_hull_meV_per_atom": 125, "magnetic_order": "ferrimagnetic"}, "notes_on_the_results": {"notes": ["The remaining notes are on the crystal's structure and ground state.", "The crystal lies 125 meV per atom above another structure of this formula, one built by analogy with a form of Rh₂MoO₆, in space group P4_2/mnm.", "The ground state leaves out spin–orbit coupling, which is strong on Rh, and can change or remove the moments, and with them the order and any gap."]}, "run_times": {"this_property": ["Our DFT code, r²SCAN single point with Bader charges (9 atoms, 1,200 k-points, spin-polarised): 19 s on 16 vCPUs (Intel Xeon)."]}}